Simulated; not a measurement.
{"formula": "Bi12CrO20", "space_group": "I23", "property": "orbital make-up of the electronic states", "method": {"name": "r²SCAN+U (U = 1 eV on Cr), with Löwdin's projections of the states", "program": "our DFT code", "known_error": "In our tests on eleven compounds of Cr to Ni, VASP's U, which acts on other orbitals than our DFT code's, gave the d states 1 to 9 points more of the valence edge, in one made the lowest empty state another band's, and moved the d states' centre up by up to 0.4 eV and the anion's p down by up to 0.6 in the five where those were compared, while another choice of orbitals often changes a share by 10 to 60% of itself."}, "notes": ["Our DFT code projects the states on free atoms' orbitals, made orthogonal by Löwdin's method, and our own script averages over energy, so counts and shares are approximate.", "A shell's centre is the mean energy of the middle 80% of its filled states, over all its element's atoms, and its marks are the means around their 10% and 90% points. Its count includes its share of the bonds, so a formally empty shell has one too.", "What a shell has below the lowest energy that is counted, as in the 2s bands of N, O and F, is left out, so its count can be short.", "Energies are from the valence-band top, and states are counted down to −12 eV, or −17 for Bi 6s. A shell may have gaps between its marks, so its centre is a mean and needn't be a level. Weight in a distant band can pull a mark far out, and the centre too.", "The U lowers the filled states of the shell that it acts on and raises the empty ones, so these figures depend on its size.", "The shares of the highest filled and the lowest empty state are means over any states that are degenerate with them. Those within 0.3 eV can differ, since a flatter band nearby can outweigh that state.", "The rest of the states lies in shells that aren't named, such as most elements' outer s, or in no orbital, as between the atoms. Most metals' empty p shells aren't projected on, so their neighbours' counts and shares take in part of that weight.", "These states are calculated without spin–orbit coupling, which would split Bi 6p.", "The remaining notes are on the crystal's structure and ground state.", "In our tests on oxides, the gap in r²SCAN with a U missed measured ones by 0.5 eV on average, and was about as often too wide as too narrow.", "With spin–orbit coupling a gap in r²SCAN+U is usually too narrow, so it needn't be nearer the real one than the gap without.", "r²SCAN+U can choose the wrong magnetic order, or give one to a crystal that really has none."], "caution": "The crystal's structure or ground state is in some doubt; see the notes after the results.", "values": {"filled_shells": {"Bi 6s": {"electrons_per_atom": 1.7, "centre_eV": -9.39, "lower_mark_eV": -11.2, "upper_mark_eV": -2.3}, "Bi 6p": {"electrons_per_atom": 1.4, "centre_eV": -4.61, "lower_mark_eV": -6.3, "upper_mark_eV": -2.4}, "Cr 3d": {"electrons_per_atom": 4.0, "centre_eV": -3.44, "lower_mark_eV": -5.6, "upper_mark_eV": -0.1}, "O 2p": {"electrons_per_atom": 5.0, "centre_eV": -3.62, "lower_mark_eV": -6.6, "upper_mark_eV": -1.9}}, "shares_within_0.3_eV_of_the_valence_band_top_percent": {"O 2p": 45, "Cr 3d": 44, "Bi 6p": 6, "Bi 6s": 1, "the rest": 4}, "shares_within_0.3_eV_of_the_conduction_band_bottom_percent": {"Bi 6p": 65, "O 2p": 12, "Bi 6s": 5, "Cr 3d": 1, "the rest": 16}, "shares_of_the_highest_filled_state_percent": {"O 2p": 48, "Cr 3d": 43, "Bi 6p": 4, "Bi 6s": 2, "the rest": 3}, "shares_of_the_lowest_empty_state_percent": {"Bi 6p": 66, "O 2p": 9, "Bi 6s": 7, "Cr 3d": 2, "the rest": 16}, "other_spins_edge_below_the_valence_band_top_eV": 1.26, "other_spins_edge_above_the_conduction_band_bottom_eV": 0.04, "top_and_bottom_have_opposite_spins": true}, "structure": {"cell": {"a": 10.196}, "sites": [["Bi", "24f", 0.0167, 0.1764, 0.6813], ["Cr", "2a", 0, 0, 0], ["O", "8c", 0.1007, 0.1007, 0.1007], ["O", "8c", 0.3047, 0.3047, 0.3047], ["O", "24f", 0.0123, 0.3667, 0.2519]], "relaxed_in": "r²SCAN+U (U = 1 eV on Cr)", "starting_structure": "a guess, made by putting other elements into another crystal's structure, and relaxing or resizing it with learned potentials"}, "ground_state": {"method": "r²SCAN+U", "program": "our DFT code", "energy_above_hull_meV_per_atom": 1, "magnetic_order": "ferromagnetic", "kind_of_order_is_decided_in_this_method": false}, "notes_on_the_results": {"notes": ["The remaining notes are on the crystal's structure and ground state.", "The magnetic order is undecided, since the lowest states are too close to rank with confidence. The spins lie 8.8 Å or more apart and hardly couple, so they would be paramagnetic at all but the lowest temperatures.", "The electrons with a U may settle in several states, and this is the lowest that a search found in this cell.", "The ground state's band edges weren't searched for again with spin–orbit coupling, so its gap with that may be too wide."]}, "run_times": {"this_property": ["Our DFT code, r²SCAN+U single point with density of states (33 atoms, 4×4×4 k-mesh, 8×8×8 k-mesh for the density of states, spin-polarised): 3.5 min on 16 vCPUs (Intel Xeon)."]}}